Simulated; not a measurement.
{"formula": "Nb2PtAl3", "space_group": "P6_3/mmc", "property": "plasma frequency and Fermi velocity", "method": {"name": "r²SCAN", "program": "The DFT code and BoltzTraP2 26.3.1", "known_error": "In our tests on 28 metals, its plasma frequencies missed the measured ones by 13% in the median and were mostly too high, most of all in the magnets Fe and FeSn, at 1.7 and 2.6 times the measured."}, "notes": ["BoltzTraP2 interpolated the bands from 1440 irreducible k-points. The sums over the Fermi surface are at 300 K, without spin–orbit coupling. The plasma frequency is Drude's, unscreened. All electrons are taken to have one mean free path λ, which isn't calculated. Correlations that make electrons heavier are left out."], "values": {"plasma_frequency_eV": 2.9, "rms_fermi_velocity_1e5_m_per_s": 4.76, "resistivity_times_mean_free_path_1e-16_ohm_m2": 29.1, "lowest_plasma_frequency_eV": 2.24, "highest_plasma_frequency_eV": 3.89, "resistivity_times_mean_free_path_along_best_axis_1e-16_ohm_m2": 16.7, "resistivity_times_mean_free_path_along_worst_axis_1e-16_ohm_m2": 46.6}, "structure": {"cell": {"a": 5.202, "c": 7.986}, "sites": [["Nb", "4f", "1/3", "2/3", 0.0728], ["Pt", "2a", 0, 0, 0], ["Al", "6h", 0.8291, 0.6582, 0.25]], "relaxed_in": "r²SCAN", "starting_structure": "a calculated one from the Open Quantum Materials Database"}, "ground_state": {"method": "r²SCAN", "program": "dft", "energy_above_hull_meV_per_atom": 0, "magnetic_order": "none"}, "notes_on_the_results": {"notes": ["The plasma frequency is 2.24 eV in the ab plane and 3.89 along c, with a root mean square of 2.90. On their own k-mesh, these sums have 0.22 states per eV and atom at the Fermi level.", "The resistivity times λ is 46.6 × 10⁻¹⁶ Ω m² in the ab plane and 16.7 along c, with a harmonic mean of 29.1."]}, "run_times": {"this_property": ["r²SCAN single point with band energies (12 atoms, 320 k-points, bands at 48 k-points): 13 s on 4 vCPUs (AMD EPYC).", "r²SCAN single point with band energies, 8 runs (12 atoms, 320 k-points): from 7 s (bands at 105 k-points) to 35 s (bands at 1,440 k-points) on 16 vCPUs (AMD EPYC), summing to 2.1 min.", "BoltzTraP2, band interpolation and Boltzmann transport, 5 runs (12 atoms, 5 bands): from 4 s (48 irreducible k-points) to 25 s (1,440 irreducible k-points) on 4 vCPUs (AMD EPYC), summing to 44 s.", "Together these used 38 vCPU-minutes."]}}